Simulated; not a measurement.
{"formula": "Zn2Ti2SnO7", "space_group": "Cmc2_1", "property": "orbital make-up of the electronic states", "method": {"name": "r²SCAN, with Löwdin's projections of the states", "program": "our DFT code", "known_error": "In our tests on 61 crystals, our DFT code and VASP agreed within 0.05 eV on a centre and 1 point on a share nine times in ten, but another choice of orbitals often changes a share by 10 to 60% of itself, and typically moves a centre by 0.1 eV, or by 0.3 for an early metal's d and 0.7 for a metal's p."}, "notes": ["Our DFT code projects the states on free atoms' orbitals, made orthogonal by Löwdin's method, and our own script averages over energy, so counts and shares are approximate.", "A shell's centre is the mean energy of the middle 80% of its filled states, over all its element's atoms, and its marks are the means around their 10% and 90% points. Its count includes its share of the bonds, so a formally empty shell has one too.", "What a shell has below the lowest energy that is counted, as in the 2s bands of N, O and F, is left out, so its count can be short.", "In our tests against measurement (in arXiv:1505.05245 and arXiv:2007.11150), r²SCAN put the d states of Zn and Cd 1.6 to 3.2 eV too high.", "Energies are from the valence-band top, and states are counted down to −12 eV, or −17 for Zn 3d and Sn 5s. A shell may have gaps between its marks, so its centre is a mean and needn't be a level. Weight in a distant band can pull a mark far out, and the centre too.", "The shares of the highest filled and the lowest empty state are means over any states that are degenerate with them. Those within 0.3 eV can differ, since a flatter band nearby can outweigh that state.", "The rest of the states lies in shells that aren't named, such as most elements' outer s, or in no orbital, as between the atoms. Most metals' empty p shells aren't projected on, so their neighbours' counts and shares take in part of that weight.", "These states are calculated without spin–orbit coupling, which would split Sn 5p.", "The remaining notes are on the crystal's structure and ground state.", "The gap in r²SCAN is typically 20 to 30% too narrow, by our tests."], "caution": "The crystal's structure or ground state is in some doubt; see the notes after the results.", "structure": {"cell": {"a": 14.022, "b": 7.134, "c": 6.563}, "sites": [["Zn", "8b", 0.1953, -0.001, 0], ["Ti", "8b", 0.1164, 0.3655, 0.2484], ["Sn", "4a", 0, 0.185, 0.7258], ["O", "4a", 0, 0.5111, 0.2429], ["O", "8b", 0.1118, 0.2232, 0.4772], ["O", "8b", 0.1163, 0.2227, 0.0284], ["O", "8b", 0.2302, 0.4872, 0.2507]], "relaxed_in": "r²SCAN", "starting_structure": "a calculated one from the Materials Project"}, "values": {"filled_shells": {"Zn 3d": {"electrons_per_atom": 9.9, "centre_eV": -5.21, "lower_mark_eV": -6.1, "upper_mark_eV": -2.6}, "Ti 3d": {"electrons_per_atom": 2.1, "centre_eV": -3.75, "lower_mark_eV": -5.7, "upper_mark_eV": -1.9}, "Sn 5s": {"electrons_per_atom": 1.7, "centre_eV": -3.7, "lower_mark_eV": -7.0, "upper_mark_eV": -0.2}, "Sn 5p": {"electrons_per_atom": 1.0, "centre_eV": -3.61, "lower_mark_eV": -5.4, "upper_mark_eV": -0.3}, "O 2p": {"electrons_per_atom": 5.0, "centre_eV": -3.39, "lower_mark_eV": -5.8, "upper_mark_eV": -1.6}}, "shares_within_0.3_eV_of_the_valence_band_top_percent": {"O 2p": 38, "Sn 5s": 38, "Sn 5p": 11, "Ti 3d": 8, "the rest": 5}, "shares_within_0.3_eV_of_the_conduction_band_bottom_percent": {"Ti 3d": 69, "Sn 5p": 10, "O 2p": 8, "the rest": 12}, "shares_of_the_highest_filled_state_percent": {"Sn 5s": 41, "O 2p": 38, "Sn 5p": 12, "Ti 3d": 4, "the rest": 5}, "shares_of_the_lowest_empty_state_percent": {"Ti 3d": 40, "Sn 5p": 20, "O 2p": 8, "the rest": 32}}, "ground_state": {"method": "r²SCAN", "program": "our DFT code", "energy_above_hull_meV_per_atom": 112, "magnetic_order": "none"}, "notes_on_the_results": {"notes": ["The remaining notes are on the crystal's structure and ground state.", "The crystal's relaxation moved far from the starting structure."]}, "run_times": {"this_property": ["Our DFT code, r²SCAN single point with density of states (24 atoms, 4×4×4 k-mesh, 9×9×9 k-mesh for the density of states): 90 s on 16 vCPUs (Intel Xeon)."]}}